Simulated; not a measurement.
{"formula": "LiCeCu2P2", "space_group": "P-3m1", "property": "optical response and colour of a metal", "method": {"name": "r²SCAN", "program": "dft", "known_error": "In our tests on 21 metals, its reflectance near 633 nm missed the measured one by 4 percentage points in the median, but by 19 to 28 in copper, TiN and AuAl₂, and in an earlier test by 38 in VN."}, "notes": ["The spectrum is that of independent particles, without local fields or spin–orbit coupling. The free electrons' damping isn't calculated, but taken as 0.1 eV. The transitions between bands are smeared by 0.1 eV, and their lifetimes, which would smooth peaks and dips, are left out.", "A reflectance is a flat surface's at normal incidence, and the colour is that of its mirror reflection in daylight. They and ε are means over polarisations. The film is free-standing and has that mean ε, and the sunlight is AM1.5G. The sphere is far smaller than the wavelength, and a value for a range is a mean over photon energy.", "r²SCAN puts the filled d bands of Cu too high, so any transitions from them begin too low, in a true metal by some tenths of an eV. These are the figures of the magnetic order that is given, and can change much with that order. The plasma energy and colour can be far off if the moments are false. Correlation, which makes the electrons of a narrow f band heavier, is left out, so the real plasma energies are probably lower. r²SCAN misplaces the f levels of Ce, so the transitions from or to them are unreliable.", "The remaining notes are on the crystal's structure and ground state.", "r²SCAN leaves the 4f electron of trivalent Ce at the Fermi level, which can make an insulator a metal. A partly filled 4f shell has several states in r²SCAN, and a calculation can end in one that is up to 0.1 eV per atom above the lowest.", "r²SCAN can give a metal moments that are too large, or that the real one lacks, and can choose the wrong order."], "caution": "Some of these results are doubtful; see the notes after them.", "values": {"unscreened_plasma_energy_of_free_electrons_eV": null, "polarisation_of_plasmon_and_onset": "none, as they are those of the mean ε", "lowest_plasmon_eV": null, "interband_onset_eV": null, "reflectance_percent": {"450 nm": 40, "550 nm": 45, "633 nm": 47, "650 nm": 47}, "permittivity_at_633_nm": {"ε1": 11, "ε2": 18}, "interband_ε2": {"0.5 eV": 4.7, "0.75 eV": 3.6, "1 eV": 7.5, "1.25 eV": 13, "1.5 eV": 17, "2 eV": 18, "3 eV": 11, "5 eV": 9.6}, "colour_CIELAB": {"L*": 73, "a*": 0, "b*": 6, "C*": 6}, "sunlight_absorbed_by_an_opaque_piece_percent": 55, "daylight_through_a_10_nm_film_percent": 27, "width_of_hyperbolic_range_eV": 0.0, "absorption_of_a_small_sphere_in_water_um2_per_um3": {"400 to 700 nm": 13, "700 to 1350 nm": 2.8}, "mean_interband_ε2_from_800_to_2500_nm": 9.2}, "structure": {"cell": {"a": 4.017, "c": 6.787}, "sites": [["Li", "1a", 0, 0, 0], ["Ce", "1b", 0, 0, 0.5], ["Cu", "2d", "1/3", "2/3", 0.1575], ["P", "2d", "1/3", "2/3", 0.773]], "relaxed_in": "r²SCAN", "starting_structure": "a calculated one from the Materials Project"}, "ground_state": {"method": "r²SCAN", "program": "dft", "energy_above_hull_meV_per_atom": 0, "magnetic_order": "ferromagnetic", "kind_of_order_is_decided_in_this_method": false}, "notes_on_the_results": {"notes": ["In this method it is a semimetal, whose few free carriers depend on how the Fermi level is smeared. Their plasma energy comes out about 1.3 eV (1.1 across c and 1.7 along c), which is too rough to count as a value, and the plasmon gets none either.", "Up to 8 eV, the mean ε₂ of the transitions between bands has local peaks of 18 at 1.8 eV and 7.4 at 7.4 eV. It is already over 1 at 0.3 eV, the lowest energy that is looked at, so no onset is given.", "At 633 nm, depending on the polarisation, it reflects 48% across c and 45% along c, a contrast of 3 points.", "The absorption of a small sphere of it in water has no strong, clear peak between 0.5 and 5 eV, but rises to 46 μm² per μm³ by 5 eV. The sphere's plasmon needs ε₁ near −3.5 and a small ε₂.", "From 5.80 eV to 5.88 eV, ε₁ is negative for one polarisation and positive for another, and that is the widest of several such stretches. But to count as hyperbolic it has to be larger in size than ε₂ in both, and no such range is 0.05 eV wide. Within that stretch it comes nearest at 5.83 eV, where ε is 0.25 + 9.1i across c and −0.24 + 9.2i along c.", "The remaining notes are on the crystal's structure and ground state.", "The magnetic order is undecided, since the lowest states are too close to rank with confidence."]}, "run_times": {"this_property": ["r²SCAN single point with independent-particle optics (6 atoms, 1,152 k-points, 42 empty bands, spin-polarised): 69 min on 4 vCPUs (AMD EPYC)."]}}